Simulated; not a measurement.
{"formula": "Ti3MoC4", "space_group": "I4/mmm", "property": "plasma frequency and Fermi velocity", "method": {"name": "r²SCAN", "program": "The DFT code and BoltzTraP2 26.3.1", "known_error": "In our tests on 28 metals, its plasma frequencies missed the measured ones by 13% in the median and were mostly too high, most of all in the magnets Fe and FeSn, at 1.7 and 2.6 times the measured."}, "notes": ["BoltzTraP2 interpolated the bands from 288 irreducible k-points. The sums over the Fermi surface are at 300 K, without spin–orbit coupling. The plasma frequency is Drude's, unscreened. All electrons are taken to have one mean free path λ, which isn't calculated. Correlations that make electrons heavier are left out."], "values": {"plasma_frequency_eV": 4.74, "rms_fermi_velocity_1e5_m_per_s": 5.58, "resistivity_times_mean_free_path_1e-16_ohm_m2": 12.5, "lowest_plasma_frequency_eV": 3.47, "highest_plasma_frequency_eV": 5.26, "resistivity_times_mean_free_path_along_best_axis_1e-16_ohm_m2": 10.3, "resistivity_times_mean_free_path_along_worst_axis_1e-16_ohm_m2": 22.0}, "structure": {"cell": {"a": 4.319, "c": 8.671}, "sites": [["Ti", "2a", 0, 0, 0], ["Ti", "4d", 0, 0.5, 0.25], ["Mo", "2b", 0, 0, 0.5], ["C", "4c", 0, 0.5, 0], ["C", "4e", 0, 0, 0.2469]], "relaxed_in": "r²SCAN", "starting_structure": "a calculated one from the Alexandria database"}, "ground_state": {"method": "r²SCAN", "program": "dft", "energy_above_hull_meV_per_atom": 42, "magnetic_order": "none"}, "notes_on_the_results": {"notes": ["The plasma frequency is 5.26 eV in the ab plane and 3.47 along c, with a root mean square of 4.74. On their own k-mesh, these sums have 0.28 states per eV and atom at the Fermi level.", "The resistivity times λ is 10.3 × 10⁻¹⁶ Ω m² in the ab plane and 22.0 along c, with a harmonic mean of 12.5."]}, "run_times": {"this_property": ["r²SCAN single point with band energies, 2 runs (8 atoms, 600 k-points): 9 s (bands at 100 k-points) and 13 s (bands at 288 k-points) on 4 vCPUs (AMD EPYC).", "r²SCAN single point with band energies (8 atoms, 600 k-points, bands at 320 k-points): 7 s on 16 vCPUs (AMD EPYC).", "BoltzTraP2, band interpolation and Boltzmann transport, 2 runs (8 atoms, 6 bands): 9 s (100 irreducible k-points) and 9 s (288 irreducible k-points) on 4 vCPUs (AMD EPYC).", "Together these used 4.5 vCPU-minutes."]}}